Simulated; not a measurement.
{"formula": "ScIrGa4Al", "space_group": "P4/mmm", "property": "Bader charges", "method": {"name": "r²SCAN, with Bader's analysis of the density", "program": "our DFT code", "known_error": "In our tests on over 100 crystals, our DFT code's and VASP's mean charges of an element differed by 0.01 e in the median, and by about 0.3 e at most, in perchlorates, where our DFT code's match a calculation with all the electrons."}, "notes": ["A Bader charge is not an oxidation state: in a salt it's usually smaller, and in an alloy it also counts how the atoms share the space.", "Our own script averages the atoms' charges, and gives any maximum of the density on a bond between two like atoms of a non-metal or metalloid to those atoms.", "Electrons between the atoms, as in an electride, count as an atom's unless the density has a maximum there.", "The values leave out spin–orbit coupling."], "structure": {"cell": {"a": 4.237, "c": 6.621}, "sites": [["Sc", "1a", 0, 0, 0], ["Ir", "1b", 0, 0, 0.5], ["Ga", "4i", 0, 0.5, 0.2927], ["Al", "1c", 0.5, 0.5, 0]], "relaxed_in": "r²SCAN", "starting_structure": "a calculated one from the Open Quantum Materials Database"}, "values": {"mean_charges_e": {"Sc": 1.42, "Ir": -1.45, "Ga": -0.03, "Al": 0.17}, "mean_basin_volumes_Å3": {"Sc": 11.3, "Ir": 22.3, "Ga": 17.2, "Al": 16.7}}, "ground_state": {"method": "r²SCAN", "program": "our DFT code", "energy_above_hull_meV_per_atom": 64, "magnetic_order": "none"}, "run_times": {"this_property": ["Our DFT code, r²SCAN single point with Bader charges (7 atoms, 720 k-points): 20 s on 4 vCPUs (AMD EPYC)."]}}